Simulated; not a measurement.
{"formula": "Ba3In2(PO4)4", "space_group": "P2_1/c", "property": "Seebeck coefficient against doping and temperature", "of": {"carriers": "holes"}, "method": {"name": "Boltzmann equation at a constant relaxation time, on HSE06's bands with spin–orbit coupling, as our own script fitted them to its levels and r²SCAN's", "program": "The DFT code and BoltzTraP2 26.3.1", "known_error": "In our only tests with gaps over 1 eV in r²SCAN, on three oxides and TiCoSb, whose gaps reach 2.2 eV, it fell short of all 14 measured coefficients, typically by a third. Our checks add no k-points between the lines that a note describes, so a value can occasionally be off by several times what they show, above all where many bands cross near an edge, as in a supercell."}, "notes": ["Each mass is that of one parabolic band with as many holes and the same conductivity or Seebeck coefficient.", "The values without an axis are for grains of all orientations side by side. In so low a symmetry the axes are the conductivity's principal ones, which are found anew at each doping and temperature.", "While one sign of carrier conducts, the coefficient depends on how the relaxation time changes with energy, and not on its length. The second set of values has scattering in proportion to the density of states, which in doped crystals missed measurements by more, nearly always falling short, and sometimes had the wrong sign.", "Doping only moves the Fermi level in the static crystal's bands, which is crude at 10²¹ per cm³. Phonon drag and polarons are left out, and whether the crystal can be so doped or so heated isn't calculated.", "The remaining notes are on the crystal's structure and ground state.", "The gap in r²SCAN is typically 20 to 30% too narrow, by our tests."], "caution": "Some of these results are doubtful; see the notes after them.", "structure": {"cell": {"a": 8.781, "b": 9.673, "c": 9.177, "beta": 114.71}, "sites": [["Ba", "2a", 0, 0, 0], ["Ba", "4e", 0.2705, 0.1823, 0.4373], ["In", "4e", 0.2593, 0.6292, 0.2601], ["P", "4e", 0.0432, 0.6308, 0.8623], ["P", "4e", 0.4157, 0.5855, 0.679], ["O", "4e", 0.0356, -0.0085, 0.7193], ["O", "4e", 0.0849, 0.7039, 0.733], ["O", "4e", 0.081, 0.221, 0.6046], ["O", "4e", 0.2019, 0.5918, 0.0118], ["O", "4e", 0.2942, 0.623, 0.5063], ["O", "4e", 0.341, 0.0366, 0.232], ["O", "4e", 0.4068, 0.0554, 0.8098], ["O", "4e", 0.4396, 0.7131, 0.7908]], "relaxed_in": "r²SCAN", "starting_structure": "a calculated one from the Materials Project"}, "values": {"net_doping_per_cm3": [1e+18, 1e+19, 1e+20, 1e+21], "seebeck_coefficient_microvolt_per_K": {"300 K": [731, 533, 335, 142], "600 K": [790, 592, 393, 196], "900 K": [829, 630, 432, 234]}, "seebeck_coefficient_with_scattering_by_density_of_states_microvolt_per_K": {"300 K": [694, 496, 299, 114], "600 K": [764, 565, 367, 170], "900 K": [804, 606, 408, 210]}, "seebeck_coefficient_by_axis_microvolt_per_K": {"best conducting": {"300 K": [750, 552, 354, 160], "600 K": [800, 602, 403, null], "900 K": [null, null, null, null]}, "second": {"300 K": [707, 509, 312, 125], "600 K": [774, 576, 378, 180], "900 K": [821, 622, 424, 228]}, "third": {"300 K": [719, 521, 321, 110], "600 K": [779, 580, 382, 188], "900 K": [834, 636, 438, 244]}}, "conductivity_over_relaxation_time_1e18_per_ohm_m_s": {"300 K": [0.0029, 0.029, 0.28, 2.5], "600 K": [0.0018, 0.018, 0.18, 1.6], "900 K": [0.0013, 0.013, 0.13, 1.2]}, "conductivity_over_relaxation_time_by_axis_1e18_per_ohm_m_s": {"best conducting": {"300 K": [0.0044, 0.044, 0.44, 4.1], "600 K": [0.0031, 0.031, 0.31, null], "900 K": [null, null, null, null]}, "second": {"300 K": [0.0026, 0.026, 0.26, 2.1], "600 K": [0.0014, 0.014, 0.14, 1.2], "900 K": [0.00095, 0.0094, 0.094, 0.85]}, "third": {"300 K": [0.0016, 0.016, 0.16, 1.2], "600 K": [0.00089, 0.0089, 0.088, 0.74], "900 K": [0.00062, 0.0062, 0.061, 0.56]}}, "fermi_level_below_the_valence_band_top_eV": {"300 K": [-0.17, -0.11, -0.05, 0.03], "600 K": [-0.39, -0.27, -0.15, -0.02], "900 K": [-0.63, -0.45, -0.27, -0.08]}, "conductivity_mass_in_electron_masses": {"300 K": [9.8, 9.8, 9.9, 11], "600 K": [15, 15, 16, 17], "900 K": [22, 22, 22, 24]}, "seebeck_mass_in_electron_masses": {"300 K": [6.3, 6.3, 6.3, 5.6], "600 K": [5.0, 5.0, 4.9, 4.6], "900 K": [4.5, 4.5, 4.4, 4.3]}, "highest_power_factor_over_relaxation_time_1e10_W_per_m_K2_s": {"300 K": 5.3, "600 K": 6.2, "900 K": 6.5}, "doping_at_that_power_factor_per_cm3": {"300 K": 6e+20, "600 K": 1e+21, "900 K": 1e+21}, "seebeck_coefficient_at_that_power_factor_microvolt_per_K": {"300 K": 183, "600 K": 196, "900 K": 234}, "gap_of_these_bands_eV": 5.89}, "ground_state": {"method": "r²SCAN", "program": "dft", "energy_above_hull_meV_per_atom": 0, "magnetic_order": "none"}, "notes_on_the_results": {"notes": ["The holes are so heavy that they may hop rather than move in bands, which the calculation assumes.", "The bands are r²SCAN's, corrected by a fit to HSE06's own levels at 34 k-points. Near the edges the fit misses a point that is left out of it by about 2 meV, on average.", "The bands have a gap of 5.89 eV, against a gap of 4.76 eV in r²SCAN with spin–orbit coupling.", "Within 0.3 eV of their top, the valence bands have maxima at Γ (one valley), at the zone-boundary point k = (0, 0, 0.5) (one valley, 0.05 eV lower), at the zone-boundary point k = (0.5, 0.5, 0) (one valley, 0.05 eV lower), at a point near k = (0.48, 0.21, −0.25) (2 valleys, 0.14 eV lower) and further off at other points. Here k is in the reciprocal axes of the conventional cell. Valleys with a barrier of under 15 meV between them count as one. Where two bands cross, the interpolation can make the crossing look like a valley.", "The sums count the calculated bands' states within 1.2 eV of the band edges, with BoltzTraP2's limit on the Fermi function's argument (fd._FD_XMAX) set to 60. For the second set, our script finds the mean squared velocity at each energy in bins of 0.005 meV, on up to eight randomly shifted k-meshes.", "BoltzTraP2 interpolated the bands from 486 k-points that symmetry leaves distinct, and misses further points near the edges by about 1 meV. The crystal's lattice planes lie up to 9.7 Å apart, so each k-point near a band edge was put on a line of 16 across the zone, at right angles to those planes. As a check, the sums were repeated with lines of half as many, and with a Fourier series that is smoother from one line to the next, each time with other random shifts. That changes the given tables of Seebeck coefficients and conductivities by 5% or less, with a coefficient's size taken as at least 86 μV/K and at most 500. Any that it changes by over 5%, or doesn't give, is null, as is an axis's coefficient wherever its conductivity is. So is any mass or power factor that rests on one, or itself changes by over 10%, or whose best doping isn't settled.", "The highest power factor is sought among the dopings of 10¹⁷ to 10²¹ per cm³ that give the coefficient the carriers' own sign, and leave the Fermi level within 0.5 eV of the gap. At 600 and 900 K it is still rising at one of those limits."]}, "run_times": {"this_property": ["r²SCAN+SOC single point with band energies, 5 runs (50 atoms, 16 k-points): from 46 s (bands at 24 k-points) to 3.4 min (bands at 31 k-points) on 16 vCPUs, summing to 7.8 min.", "Gaussian-process model of a hybrid's correction to the bands, 3 runs: 1 s each on 4 vCPUs (Intel Xeon), summing to 3 s.", "HSE06+SOC single point with band energies, 5 runs (50 atoms, 6 k-points, bands at 6 k-points, light settings): 2.5 to 5.5 min each on 32 vCPUs, summing to 22 min.", "r²SCAN+SOC single point with band energies, 9 runs (50 atoms, 16 k-points): from 2.6 min (bands at 45 k-points) to 15 min (bands at 44 k-points) on 16 vCPUs (Intel Xeon), summing to 65 min.", "BoltzTraP2, band interpolation and Boltzmann transport, 3 runs (50 atoms, 27 bands): from 13 s to 39 s (both of those: 486 irreducible k-points) on 4 vCPUs (AMD EPYC), summing to 65 s.", "BoltzTraP2, band interpolation and search for valleys (50 atoms, 27 bands, 88 irreducible k-points): 2 s on 4 vCPUs (AMD EPYC).", "Together these used 31 vCPU-hours."]}}